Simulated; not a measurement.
{"series": "AlN with n Mg on cation sites and n Zr on cation sites, in a cell of 48 formula units, with the dopants confined to every second basal plane, stress-free", "what_changes": "the number n", "about": "These values are gathered from the members' own records, and the series may have further members that aren't given here. A pair of members is compared in the methods that have both. The methods disagree on it if two put it in opposite orders, each by more than any stated margin, and it's otherwise too close to tell if one is within that margin. Signs are counted likewise. A percentage is null where the mean size is within the margin. Agreement between methods doesn't show that they're right.", "quantities": [{"quantity": "the rock salt phase's energy over the wurtzite phase's, in meV per formula unit", "methods_and_checks": ["DFT, from structures that the learned potential PET-MAD proposed. Each semilocal functional has its own relaxations, and any other method is a single point on those of r²SCAN+rVV10. Rock salt's cations are always quasi-random. The nearest checks against measurements follow, for r²SCAN+rVV10. The dopant's share past which rock salt is lower than wurtzite, against where it first appears in films: 33% off on 4 values (mark 25%). This missed our marks. It's 49% against 35 to 40% in AlScN, 37% against 58% in ZnMgO, and 19% against 30% in AlCrN."], "members": [{"member": "n = 0 (Al48N48)", "r²SCAN+rVV10": 300.9, "r²SCAN": 342.2, "PBEsol": 208.7, "LDA": 194.0, "HSE06": 290.4, "RPA@r²SCAN": 313.4}, {"member": "n = 6 (Al36Mg6Zr6N48)", "r²SCAN+rVV10": 157.0, "r²SCAN": 200.0, "PBEsol": 75.9, "LDA": 59.3, "HSE06": 152.9}, {"member": "n = 12 (Al24Mg12Zr12N48)", "r²SCAN+rVV10": -84.6, "r²SCAN": -39.9, "PBEsol": -138.3, "LDA": -161.5, "HSE06": -79.6}], "agreement": {"margin": 2.0, "all methods": {"on_each_member's_sign": {"agree": 3, "disagree": 0}, "on_each_pair's_order": {"agree": 3, "disagree": 0}}, "r²SCAN against r²SCAN+rVV10": {"on_each_member's_sign": {"agree": 3, "disagree": 0}, "on_each_pair's_order": {"agree": 3, "disagree": 0}, "mean_difference": 43.0, "mean_absolute_difference_as_percent_of_the_mean_size": 23.8, "mean_absolute_difference_in_changes_between_members_as_percent_of_their_mean_size": 0.9}, "PBEsol against r²SCAN+rVV10": {"on_each_member's_sign": {"agree": 3, "disagree": 0}, "on_each_pair's_order": {"agree": 3, "disagree": 0}, "mean_difference": -75.7, "mean_absolute_difference_as_percent_of_the_mean_size": 41.8, "mean_absolute_difference_in_changes_between_members_as_percent_of_their_mean_size": 10.0}, "LDA against r²SCAN+rVV10": {"on_each_member's_sign": {"agree": 3, "disagree": 0}, "on_each_pair's_order": {"agree": 3, "disagree": 0}, "mean_difference": -93.8, "mean_absolute_difference_as_percent_of_the_mean_size": 51.9, "mean_absolute_difference_in_changes_between_members_as_percent_of_their_mean_size": 7.8}, "HSE06 against r²SCAN+rVV10": {"on_each_member's_sign": {"agree": 3, "disagree": 0}, "on_each_pair's_order": {"agree": 3, "disagree": 0}, "mean_difference": -3.2, "mean_absolute_difference_as_percent_of_the_mean_size": 3.6, "mean_absolute_difference_in_changes_between_members_as_percent_of_their_mean_size": 4.0}}}, {"quantity": "the wurtzite phase's gap, in eV", "methods_and_checks": ["DFT, from structures that the learned potential PET-MAD proposed. Each semilocal functional has its own relaxations, and any other method is a single point on those of r²SCAN+rVV10. The gap counts a defect's level. The nearest checks against measurements follow. The HSE06 gap, against AlScN, AlBN, AlYN and ZnMgO films: 12% off on 13 values (mark 10%); the changes are 39% off; 7 of 8 go the right way. This missed our marks."], "members": [{"member": "n = 0 (Al48N48)", "r²SCAN+rVV10": 4.89, "r²SCAN": 4.9, "PBEsol": 4.11, "LDA": 4.42, "HSE06": 5.63, "G₀W₀@r²SCAN": 6.42}, {"member": "n = 6 (Al36Mg6Zr6N48)", "r²SCAN+rVV10": 2.68, "r²SCAN": 2.69, "PBEsol": 2.3, "LDA": 2.29, "HSE06": 3.49}, {"member": "n = 12 (Al24Mg12Zr12N48)", "r²SCAN+rVV10": 1.47, "r²SCAN": 1.48, "PBEsol": 1.21, "LDA": 1.2, "HSE06": 2.18}], "agreement": {"margin": 0.03, "all methods": {"on_each_member's_sign": {"agree": 3, "disagree": 0}, "on_each_pair's_order": {"agree": 3, "disagree": 0}}, "r²SCAN against r²SCAN+rVV10": {"on_each_member's_sign": {"agree": 3, "disagree": 0}, "on_each_pair's_order": {"agree": 3, "disagree": 0}, "mean_difference": 0.01, "mean_absolute_difference_as_percent_of_the_mean_size": 0.3, "mean_absolute_difference_in_changes_between_members_as_percent_of_their_mean_size": 0.0}, "PBEsol against r²SCAN+rVV10": {"on_each_member's_sign": {"agree": 3, "disagree": 0}, "on_each_pair's_order": {"agree": 3, "disagree": 0}, "mean_difference": -0.473, "mean_absolute_difference_as_percent_of_the_mean_size": 15.7, "mean_absolute_difference_in_changes_between_members_as_percent_of_their_mean_size": 15.2}, "LDA against r²SCAN+rVV10": {"on_each_member's_sign": {"agree": 3, "disagree": 0}, "on_each_pair's_order": {"agree": 3, "disagree": 0}, "mean_difference": -0.377, "mean_absolute_difference_as_percent_of_the_mean_size": 12.5, "mean_absolute_difference_in_changes_between_members_as_percent_of_their_mean_size": 5.8}, "HSE06 against r²SCAN+rVV10": {"on_each_member's_sign": {"agree": 3, "disagree": 0}, "on_each_pair's_order": {"agree": 3, "disagree": 0}, "mean_difference": 0.753, "mean_absolute_difference_as_percent_of_the_mean_size": 25.0, "mean_absolute_difference_in_changes_between_members_as_percent_of_their_mean_size": 2.9}}}, {"quantity": "the barrier to uniform reversal by the layered hexagonal structure, in meV per formula unit", "methods_and_checks": ["DFT, from structures that the learned potential PET-MAD proposed. Each semilocal functional has its own relaxations, and any other method is a single point on those of r²SCAN+rVV10. A barrier is its top over the starting state, so it leaves out the larger climb from any lower structure on the way. Barriers have no measured values. The nearest checks against measurements follow, for r²SCAN+rVV10. The steepest slope of a uniform reversal's energy against its polarisation, in stress-free cells, against alloy films' coercive fields: 4.0 times as large on 9 values (mark 50%). This missed our marks. In clamped AlScN it's 6 times. Films switch by nuclei and moving walls. That slope's relative changes, against those of coercive fields: the changes are 39% off; 12 of 14 go the right way. This met our marks."], "members": [{"member": "n = 0 (Al48N48)", "r²SCAN+rVV10": 226.2, "r²SCAN": 234.8, "PBEsol": 194.5, "LDA": 194.1, "HSE06": 223.6, "RPA@r²SCAN": 243.0}, {"member": "n = 6 (Al36Mg6Zr6N48)", "r²SCAN+rVV10": 153.5, "r²SCAN": 162.8, "PBEsol": 119.8, "LDA": 117.1, "HSE06": 146.7}, {"member": "n = 12 (Al24Mg12Zr12N48)", "r²SCAN+rVV10": 68.0, "r²SCAN": 77.6, "PBEsol": 42.6, "LDA": 36.4, "HSE06": 57.3}], "agreement": {"margin": 2.0, "all methods": {"on_each_member's_sign": {"agree": 3, "disagree": 0}, "on_each_pair's_order": {"agree": 3, "disagree": 0}}, "r²SCAN against r²SCAN+rVV10": {"on_each_member's_sign": {"agree": 3, "disagree": 0}, "on_each_pair's_order": {"agree": 3, "disagree": 0}, "mean_difference": 9.17, "mean_absolute_difference_as_percent_of_the_mean_size": 6.1, "mean_absolute_difference_in_changes_between_members_as_percent_of_their_mean_size": 0.6}, "PBEsol against r²SCAN+rVV10": {"on_each_member's_sign": {"agree": 3, "disagree": 0}, "on_each_pair's_order": {"agree": 3, "disagree": 0}, "mean_difference": -30.3, "mean_absolute_difference_as_percent_of_the_mean_size": 20.3, "mean_absolute_difference_in_changes_between_members_as_percent_of_their_mean_size": 5.2}, "LDA against r²SCAN+rVV10": {"on_each_member's_sign": {"agree": 3, "disagree": 0}, "on_each_pair's_order": {"agree": 3, "disagree": 0}, "mean_difference": -33.4, "mean_absolute_difference_as_percent_of_the_mean_size": 22.4, "mean_absolute_difference_in_changes_between_members_as_percent_of_their_mean_size": 3.0}, "HSE06 against r²SCAN+rVV10": {"on_each_member's_sign": {"agree": 3, "disagree": 0}, "on_each_pair's_order": {"agree": 3, "disagree": 0}, "mean_difference": -6.7, "mean_absolute_difference_as_percent_of_the_mean_size": 4.5, "mean_absolute_difference_in_changes_between_members_as_percent_of_their_mean_size": 5.1}}}, {"quantity": "the barrier on the lowest free path found, in meV per formula unit", "methods_and_checks": ["DFT, from structures that the learned potential PET-MAD proposed. Each semilocal functional has its own relaxations, and any other method is a single point on those of r²SCAN+rVV10. A barrier is its top over the starting state, so it leaves out the larger climb from any lower structure on the way. On a free path the rows of atoms needn't reverse in step, so its barrier depends on the cell's size. The main method is r²SCAN+rVV10. The other methods have only the saddle that is highest in the main one. Barriers have no measured values. The nearest checks against measurements follow, for r²SCAN+rVV10. The steepest slope of a uniform reversal's energy against its polarisation, in stress-free cells, against alloy films' coercive fields: 4.0 times as large on 9 values (mark 50%). This missed our marks. In clamped AlScN it's 6 times. Films switch by nuclei and moving walls. That slope's relative changes, against those of coercive fields: the changes are 39% off; 12 of 14 go the right way. This met our marks."], "members": [{"member": "n = 0 (Al48N48)", "r²SCAN+rVV10": 95.0, "r²SCAN": 91.4, "PBEsol": 92.5, "LDA": 96.0, "HSE06": 92.0}, {"member": "n = 6 (Al36Mg6Zr6N48)", "r²SCAN+rVV10": 76.0, "r²SCAN": 73.9, "PBEsol": 70.5, "LDA": 73.2, "HSE06": 71.4}, {"member": "n = 12 (Al24Mg12Zr12N48)", "r²SCAN+rVV10": 43.6, "r²SCAN": 50.6, "PBEsol": 27.8, "LDA": 22.4, "HSE06": 37.9}], "agreement": {"margin": 2.0, "all methods": {"on_each_member's_sign": {"agree": 3, "disagree": 0}, "on_each_pair's_order": {"agree": 3, "disagree": 0}}, "r²SCAN against r²SCAN+rVV10": {"on_each_member's_sign": {"agree": 3, "disagree": 0}, "on_each_pair's_order": {"agree": 3, "disagree": 0}, "mean_difference": 0.433, "mean_absolute_difference_as_percent_of_the_mean_size": 5.9, "mean_absolute_difference_in_changes_between_members_as_percent_of_their_mean_size": 20.6}, "PBEsol against r²SCAN+rVV10": {"on_each_member's_sign": {"agree": 3, "disagree": 0}, "on_each_pair's_order": {"agree": 3, "disagree": 0}, "mean_difference": -7.93, "mean_absolute_difference_as_percent_of_the_mean_size": 11.1, "mean_absolute_difference_in_changes_between_members_as_percent_of_their_mean_size": 25.9}, "LDA against r²SCAN+rVV10": {"on_each_member's_sign": {"agree": 3, "disagree": 0}, "on_each_pair's_order": {"agree": 3, "disagree": 0}, "mean_difference": -7.67, "mean_absolute_difference_as_percent_of_the_mean_size": 11.6, "mean_absolute_difference_in_changes_between_members_as_percent_of_their_mean_size": 43.2}, "HSE06 against r²SCAN+rVV10": {"on_each_member's_sign": {"agree": 3, "disagree": 0}, "on_each_pair's_order": {"agree": 3, "disagree": 0}, "mean_difference": -4.43, "mean_absolute_difference_as_percent_of_the_mean_size": 6.2, "mean_absolute_difference_in_changes_between_members_as_percent_of_their_mean_size": 5.3}}}, {"quantity": "the polarisation that reverses by the layered hexagonal structure, in μC/cm²", "methods_and_checks": ["DFT, from structures that the learned potential PET-MAD proposed. Each semilocal functional has its own relaxations, and any other method is a single point on those of r²SCAN+rVV10. The nearest checks against measurements follow, for r²SCAN+rVV10. The polarisation, against the remanent one of AlScN, AlBN, AlYN, AlGdN, GaScN and ZnMgO films: 7% off on 15 values (mark 10%); the changes are 37% off; 6 of 6 go the right way. This met our marks."], "members": [{"member": "n = 0 (Al48N48)", "r²SCAN+rVV10": 135.0, "r²SCAN": 134.7, "PBEsol": 133.8, "LDA": 136.0}, {"member": "n = 6 (Al36Mg6Zr6N48)", "r²SCAN+rVV10": 122.8, "r²SCAN": 122.7, "PBEsol": 121.5, "LDA": 123.2}, {"member": "n = 12 (Al24Mg12Zr12N48)", "r²SCAN+rVV10": 111.2, "r²SCAN": 111.6, "PBEsol": 109.6, "LDA": 110.1}], "agreement": {"margin": 0.3, "all methods": {"on_each_member's_sign": {"agree": 3, "disagree": 0}, "on_each_pair's_order": {"agree": 3, "disagree": 0}}, "r²SCAN against r²SCAN+rVV10": {"on_each_member's_sign": {"agree": 3, "disagree": 0}, "on_each_pair's_order": {"agree": 3, "disagree": 0}, "mean_difference": 0.0, "mean_absolute_difference_as_percent_of_the_mean_size": 0.2, "mean_absolute_difference_in_changes_between_members_as_percent_of_their_mean_size": 2.9}, "PBEsol against r²SCAN+rVV10": {"on_each_member's_sign": {"agree": 3, "disagree": 0}, "on_each_pair's_order": {"agree": 3, "disagree": 0}, "mean_difference": -1.37, "mean_absolute_difference_as_percent_of_the_mean_size": 1.1, "mean_absolute_difference_in_changes_between_members_as_percent_of_their_mean_size": 1.7}, "LDA against r²SCAN+rVV10": {"on_each_member's_sign": {"agree": 3, "disagree": 0}, "on_each_pair's_order": {"agree": 3, "disagree": 0}, "mean_difference": 0.1, "mean_absolute_difference_as_percent_of_the_mean_size": 0.7, "mean_absolute_difference_in_changes_between_members_as_percent_of_their_mean_size": 8.8}}}]}